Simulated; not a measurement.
{"formula": "BiTeO4", "space_group": "C2", "property": "point defect", "of": {"defect": "Cl on O's site", "site": ["O", "4c", 0.0989, 0.3019, 0.3584]}, "method": {"name": "HSE06 supercell at one k-point, with the atoms held where r²SCAN left them after a search in PBEsol, and corrected for its size", "program": "VASP 6.6.1, with our DFT code for the band gap and the permittivities, and pydefect 0.10.1 for the correction", "known_error": "Twenty donors' levels were 0.13 eV from measured ones on average, but the eight deeper than 0.1 eV were 0.3 off and the worst 1.2."}, "notes": ["Only the nearest neighbours are listed, so longer bonds may be left out.", "In such a compound of Bi, HSE06's gap may be too wide as well as too narrow, and the levels' depths err with it.", "The remaining notes are on the crystal's structure and ground state.", "With spin–orbit coupling a gap in r²SCAN is usually too narrow, so it needn't be nearer the real one than the gap without."], "caution": "Some of these results are doubtful; see the notes after them.", "structure": {"cell": {"a": 12.788, "b": 5.608, "c": 10.306, "beta": 114.56}, "sites": [["Bi", "2a", 0, 0, 0], ["Bi", "2b", 0, 0.0673, 0.5], ["Bi", "4c", 0.2251, 0.5085, 0.0986], ["Te", "4c", -0.0006, 0.552, 0.2493], ["Te", "4c", 0.2328, 0.6301, 0.6354], ["O", "4c", 0.0685, 0.767, 0.4058], ["O", "4c", 0.0784, 0.331, 0.9065], ["O", "4c", 0.1003, 0.6675, 0.1662], ["O", "4c", 0.0989, 0.3019, 0.3584], ["O", "4c", 0.1033, 0.7924, 0.874], ["O", "4c", 0.111, 0.4527, 0.6699], ["O", "4c", 0.1833, 0.9416, 0.6541], ["O", "4c", 0.1849, 0.148, 0.1585]], "relaxed_in": "r²SCAN", "starting_structure": "a calculated one from the Alexandria database"}, "values": {"host_band_gap_eV": 3.74, "stable_charges": [1, -1], "transition_levels": [{"charges": "+1/-1", "above_valence_band_eV": 2.45, "below_conduction_band_eV": 1.29}]}, "ground_state": {"method": "r²SCAN", "program": "our DFT code", "energy_above_hull_meV_per_atom": 0, "magnetic_order": "none"}, "notes_on_the_results": {"notes": ["Charges from +1 to −1 were calculated, in a supercell of 72 atoms whose images lie 10.3 Å apart. There, at one mean-value k-point, away from Γ, VASP relaxed 13 defect structures with PBEsol, and then, with r²SCAN, the best at each charge that the defect held. A relaxation stops, often at its first step in the second functional, once it is predicted to gain under 4 meV more in the first or 8 meV in the second, and that gain is counted. One that runs out of steps may have up to 50 meV left. The size correction (after Kumagai and Oba) uses a static permittivity of 24 to 67 by axis. Of three sites it is on the one that is lowest at a charge of +1, by 0.34 and 0.46 eV in PBEsol. Its other charges were started only there, and on another site its levels may differ. Of the eight sites that O has, only three were calculated.", "VASP then ran HSE06 on three of the defect's structures and on the perfect cell, with the atoms held. Those are the states that were stable in r²SCAN or might become so, and the hybrid hasn't tested any other charge. The valence-band top is the perfect cell's highest level, moved by r²SCAN's step from its k-point to the true top, and the gap of 3.7 eV is HSE06's by our DFT code. These values leave out spin–orbit coupling, which narrows the ground state's gap by 0.18 eV.", "As the Fermi level rises through the gap, the defect's charge goes from +1 to −1. (+1/−1) lies 2.45 eV above the valence-band top and 1.29 eV below the conduction-band bottom. It takes more than one electron at once (negative U), and there the charge 0 lies 0.47 eV higher.", "Counting from the valence-band top, the study from r²SCAN's energies, in the same gap, has (+1/−1) at 2.49 eV.", "At a charge of +1, it has 2 Te at 2.42 to 2.67 Å, 1 Bi at 2.80 Å and 2 O at 2.86 to 2.92 Å, where O had 2 Te at 1.91 to 2.33 Å, 1 Bi at 2.64 Å and 2 O at 2.72 Å. At a charge of −1, it has 2 Te at 2.57 to 2.60 Å, 1 Bi at 2.79 Å and 6 O at 2.97 to 3.11 Å, where O had 2 Te at 1.91 to 2.33 Å, 1 Bi at 2.64 Å and 6 O at 2.71 to 3.09 Å, and lies 0.3 Å off the site.", "Another form of this crystal is 4 meV per atom lower, so this one may be unstable to a distortion that this supercell can't hold.", "The remaining notes are on the crystal's structure and ground state.", "Without spin–orbit coupling, a wide gap in r²SCAN of an oxide of Bi is typically within about 10% of the measured edge of absorption."]}, "run_times": {"this_property": ["Our DFT code, r²SCAN single point (24 atoms, 30 k-points): 22 s on 4 vCPUs (AMD EPYC).", "Our DFT code, HSE06 single point with band energies (24 atoms, 30 k-points, bands at 4 k-points): 3.7 min on 16 vCPUs (AMD EPYC).", "Our DFT code, r²SCAN single point with band energies (24 atoms, 60 k-points, bands at 4 k-points): 12 s on 16 vCPUs (AMD EPYC).", "Our DFT code, r²SCAN DFPT Γ-point phonons, permittivity and Born charges with their ground state (24 atoms, 30 k-points, further k-points of its own for the field's response): 97 s on 16 vCPUs (AMD EPYC).", "pydefect, finite-size charge corrections, 14 runs: 2 to 3 s each on 4 vCPUs, summing to 32 s.", "Its runs, timed or not, include those on the perfect crystal, and the semilocal search for the defect's structures."]}}